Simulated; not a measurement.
{"formula": "YCrC2", "space_group": "P6_3/mmc", "property": "Bader charges", "method": {"name": "r²SCAN, with Bader's analysis of the density", "program": "our DFT code", "known_error": "In our tests on over 100 crystals, our DFT code's and VASP's mean charges of an element differed by 0.01 e in the median, and by about 0.3 e at most, in perchlorates, where our DFT code's match a calculation with all the electrons."}, "notes": ["A Bader charge is not an oxidation state: in a salt it's usually smaller, and in an alloy it also counts how the atoms share the space.", "Our own script averages the atoms' charges, and gives any maximum of the density on a bond between two like atoms of a non-metal or metalloid to those atoms.", "Electrons between the atoms, as in an electride, count as an atom's unless the density has a maximum there.", "The remaining notes are on the crystal's structure and ground state.", "r²SCAN puts the magnetic metals Cr, Fe and Co too low in energy beside many of their compounds, so one that has been made can seem unstable, most of all where that element is among its competing phases.", "r²SCAN can give a metal moments that are too large, or that the real one lacks, and can choose the wrong order."], "caution": "The crystal's structure or ground state is in some doubt; see the notes after the results.", "structure": {"cell": {"a": 3.401, "c": 9.581}, "sites": [["Y", "2a", 0, 0, 0], ["Cr", "2c", "1/3", "2/3", 0.25], ["C", "4f", "1/3", "2/3", 0.6725]], "relaxed_in": "r²SCAN", "starting_structure": "a calculated one from the Open Quantum Materials Database"}, "values": {"mean_charges_e": {"Y": 1.72, "Cr": 1.01, "C": -1.36}, "mean_basin_volumes_Å3": {"Y": 13.6, "Cr": 10.4, "C": 12.0}}, "ground_state": {"method": "r²SCAN", "program": "our DFT code", "energy_above_hull_meV_per_atom": 46, "magnetic_order": "antiferromagnetic"}, "notes_on_the_results": {"notes": ["The remaining notes are on the crystal's structure and ground state.", "In its magnetic order, a distortion shifts atoms by up to 0.02 Å, which is averaged out in the structure that is given."]}, "run_times": {"this_property": ["Our DFT code, r²SCAN single point with Bader charges (16 atoms, 480 k-points, spin-polarised): 40 s on 16 vCPUs (AMD EPYC)."]}}